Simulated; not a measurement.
{"title": "Dissociative adsorption, on bare monoclinic HfO₂(-111): WF₆ dissociates at its bond to F", "sort": "dissociative adsorption", "process": "Steps of this sort occur in chemical vapour and atomic layer deposition. These molecules and this surface are one of many combinations that were calculated for comparison, and need not be a working process.", "equation": "WF₆ → WF₅* + F*", "notation": "A star marks what is bound to the surface.", "surface": "bare monoclinic HfO₂(-111)", "molecules": ["WF₆, tungsten hexafluoride"], "series": [{"series": "on several surfaces: WF₆ dissociates at its bond to F", "what_changes": "the surface", "here": "bare monoclinic HfO₂(-111)"}, {"series": "on bare monoclinic HfO₂(-111): MF₆ dissociates at its bond to F", "what_changes": "the central atom M", "here": "W"}, {"series": "on bare monoclinic HfO₂(-111): WF₆ loses one F after another, the first as it arrives from the gas", "what_changes": "the number of ligands already lost", "here": 0}], "method": {"slab": "The slab was cut from the bulk crystal, with 3 trilayers, of which the lowest is held. Its back is bare and relaxed. The cell has r²SCAN+rVV10's own lattice constants. For this record DFT relaxed all but the 36 held atoms of the slab's 108 (Hf₃₆O₇₂), in a periodic cell of 11.87 by 12.09 Å at 114° (1.31 nm²) that is 25 Å high.", "dft": "Plane-wave PAW DFT in our DFT code, with a cutoff of 570 eV (around which the plane waves fade out), the Γ point alone, Gaussian smearing of 0.01 eV and a dipole correction. Each gas is one molecule in a box, at the same cutoff. Structures were converged on r²SCAN+rVV10's own forces, to 0.03 eV/Å unless a doubt says otherwise, by our optimiser, in which a learned potential only chooses the next point. Each energy is then a single point with a search for lower electronic states, magnetic ones included. The values in HSE06-D3(BJ), rev-vdW-DF2, RPBE and ωB97M-V are such single points on r²SCAN+rVV10's structures, and not those methods' own minima or saddles. RPBE has no dispersion term, so can put a state that dispersion binds, as it does a large adsorbed molecule, far too high.", "search": "Paths were searched with the potential PET-MAD (PET-MAD-S 1.6, learned from r²SCAN without spin), with D3(BJ) added. From 16 choices of reacting atoms it relaxed 224 poses with the bonds half made, tried to climb from 33 of them to saddles, and drove the bonds from 20 other starts, and found 29 paths, repeats included. The choices were of these sorts: with the molecule's W brought to an O atom bonded to two Hf, and its F to a Hf atom bonded to six O, across the bond between those; with the molecule's W brought to an O atom bonded to two Hf, and its F to a Hf atom bonded to six O; with the molecule's W brought to an O atom bonded to three Hf, and its F to a Hf atom bonded to six O, across the bond between those; with the molecule's W brought to an O atom bonded to three Hf, and its F to a Hf atom bonded to six O; with the molecule's W brought to an O atom bonded to four Hf, and its F to a Hf atom bonded to six O; with the molecule's W brought to an O atom bonded to four Hf, and its F to a Hf atom bonded to six O, across the bond between those. A second learned potential made 174 further searches for saddles and relaxed 200 poses of the adsorbed gas. 6 of the lowest paths were then tried in DFT. The record gives one that runs downhill from the gas if there is one, and otherwise the lowest, preferring those without side reactions. Each saddle has a negative curvature in DFT, and was followed down on both sides. A lower path, or another reaction altogether, may exist. Any barrier between the gas and the path's start wasn't searched for in DFT.", "zero_point_terms": "They are harmonic, from the vibrations of 15 atoms at and around the reacting bonds, with all the others held. Each is for r²SCAN+rVV10's own states, and needn't suit a method whose value is between others.", "warnings": "The optimiser's points go through the program's interface for dynamics, which can warn of a trajectory's energy whenever the search jumps to an unrelated structure. A real change of electronic state at a given structure shows against its single point, and is then listed as a doubt."}, "known_errors": ["This sort of step missed our check against measurements. Against 2 measured activation energies of water's and methanol's sticking on Si(001), with zero-point terms added, r²SCAN+rVV10 was off by 0.45 eV on average (123% of their mean size), and too low in each. On the same structures the error was 0.27 eV (74%) in HSE06-D3(BJ), 0.33 eV (92%) in rev-vdW-DF2, 0.15 eV (40%) in RPBE. An apparent activation energy of sticking is only a rough measure of the saddle's energy from the gas. No precursor was checked.", "In 97 random steps of this kind, searched with one potential, a second search with twice the tries found a path more than 0.1 eV lower, or one with no barrier, in 16, where barriers averaged 0.9 eV. Three slower ones hadn't ended, and neither search can find a mechanism that wasn't among its routes.", "On our structures, mostly of non-metals, VASP's single points repeated 133 of r²SCAN+rVV10's barriers to 0.008 eV on average (1% of their mean size), and 159 reaction energies to 0.012 eV (1%). A finer k-mesh moved such values by under 0.01 eV on average (under 1%), and by 0.17 eV at most.", "Energies are electronic ones, extrapolated to no smearing, with no zero-point, thermal or entropy terms and no spin–orbit coupling. They hold for this slab and coverage, and the slab's size wasn't varied for this case."], "reacting_bonds": {"site_and_mechanism": "with the molecule's W brought to an O atom bonded to two Hf, and its F to a Hf atom bonded to six O, across the bond between those", "bonds_to_form": ["W109–O107", "F110–Hf97"], "bonds_to_break": ["W109–F110"], "bonds_free_to_break_or_stay": ["O107–Hf97"]}, "outcome": "One saddle was found on the path.", "values": [{"quantity": "barrier", "definition": "The energy of the saddle less that of the path's start.", "eV": {"r²SCAN+rVV10": 0.27, "HSE06-D3(BJ)": 0.29, "rev-vdW-DF2": 0.25, "RPBE": 0.27, "ωB97M-V": 0.28}, "agreement": "The slab's 4 methods with dispersion span 0.04 eV, or 15% of r²SCAN+rVV10's value.", "zero_point_term_to_add_eV": {"r²SCAN+rVV10": -0.02}}, {"quantity": "saddle's energy from the gas", "definition": "The energy of the saddle less that of the reactants apart. It's negative where the saddle lies below the gas's level.", "eV": {"r²SCAN+rVV10": -2.43, "HSE06-D3(BJ)": -2.38, "rev-vdW-DF2": -1.86, "RPBE": -0.52, "ωB97M-V": -2.5}, "agreement": "The slab's 4 methods with dispersion agree on the sign, and span 0.64 eV, or 26% of r²SCAN+rVV10's value. RPBE, without dispersion, has the same sign as r²SCAN+rVV10.", "zero_point_term_to_add_eV": {"r²SCAN+rVV10": 0.04}}, {"quantity": "reverse barrier", "definition": "The energy of the saddle less that of the path's end.", "eV": {"r²SCAN+rVV10": 0.33, "HSE06-D3(BJ)": 0.37, "rev-vdW-DF2": 0.37, "RPBE": 0.46, "ωB97M-V": 0.31}, "agreement": "The slab's 4 methods with dispersion span 0.06 eV, or 18% of r²SCAN+rVV10's value.", "zero_point_term_to_add_eV": {"r²SCAN+rVV10": 0.0}}, {"quantity": "adsorption energy", "definition": "The energy of the path's start less that of the reactants apart. It's negative where the gas binds, before it reacts. Only places near the reacting sites were searched.", "eV": {"r²SCAN+rVV10": -2.7, "HSE06-D3(BJ)": -2.67, "rev-vdW-DF2": -2.11, "RPBE": -0.79, "ωB97M-V": -2.78}, "agreement": "The slab's 4 methods with dispersion agree on the sign, and span 0.67 eV, or 25% of r²SCAN+rVV10's value. RPBE, without dispersion, has the same sign as r²SCAN+rVV10.", "zero_point_term_to_add_eV": {"r²SCAN+rVV10": 0.05}}, {"quantity": "reaction energy", "definition": "The energy of the path's end less that of the reactants apart. It's negative where the step releases energy. The product is the minimum in which this path ends, and may not be the lowest.", "eV": {"r²SCAN+rVV10": -2.76, "HSE06-D3(BJ)": -2.75, "rev-vdW-DF2": -2.22, "RPBE": -0.98, "ωB97M-V": -2.8}, "agreement": "The slab's 4 methods with dispersion agree on the sign, and span 0.58 eV, or 21% of r²SCAN+rVV10's value. RPBE, without dispersion, has the same sign as r²SCAN+rVV10.", "zero_point_term_to_add_eV": {"r²SCAN+rVV10": 0.04}}, {"quantity": "reaction energy to the lowest product found", "definition": "The same equation's energy, to the lowest product of a separate search over sites and conformers, which a learned potential proposed and DFT relaxed. No path to that product was calculated. This case's series take this value. Its route or site, before it relaxed: with the molecule's W brought to an O atom bonded to three Hf, and its F to a Hf atom bonded to six O. In it O87 is bonded to W109, Hf84, Hf91 and Hf89; Hf98 is bonded to O74, O77, O101, O95, O104, O108 and F110; W109 is bonded to F112, F114, F115, O108, F113, O87 and F111; F110 is bonded to Hf88 and Hf98. It's the lower of the two in r²SCAN+rVV10, but in RPBE the product of the plain reaction energy lies lower.", "eV": {"r²SCAN+rVV10": -2.96, "HSE06-D3(BJ)": -2.8, "rev-vdW-DF2": -2.23, "RPBE": -0.47, "ωB97M-V": -3.0}, "agreement": "The slab's 4 methods with dispersion agree on the sign, and span 0.77 eV, or 26% of r²SCAN+rVV10's value. RPBE, without dispersion, has the same sign as r²SCAN+rVV10."}], "rate_constants": {"about": "log₁₀ of rates in s⁻¹ over one saddle at one site, by harmonic transition-state theory. Each takes its method's energies, and r²SCAN+rVV10's quantum vibrations of the atoms that the zero-point terms cover, with those under 50 cm⁻¹ raised to that. The spread is that of the methods with dispersion. It isn't the whole error, since tunnelling, other paths, anharmonic motion and the other atoms' entropy are left out. None is given where a barrier is too low for the theory, or from a molecule that the method binds by under 3kT. They haven't been checked against measurements, and aren't rates of growth or etching.", "tables": [{"of": "From the path's start over the saddle. The molecule can desorb instead, so this doesn't rank gases by how readily they react.", "rates": [{"celsius": 100, "log10_per_second": {"r²SCAN+rVV10": 9.2, "HSE06-D3(BJ)": 8.9, "rev-vdW-DF2": 9.4, "RPBE": 9.1, "ωB97M-V": 9.0}, "spread_in_decades": 0.5}, {"celsius": 200, "log10_per_second": {"r²SCAN+rVV10": 10.0, "HSE06-D3(BJ)": 9.7, "rev-vdW-DF2": 10.1, "RPBE": 9.9, "ωB97M-V": 9.8}, "spread_in_decades": 0.4}, {"celsius": 300, "log10_per_second": {"r²SCAN+rVV10": 10.5, "HSE06-D3(BJ)": 10.3, "rev-vdW-DF2": 10.6, "RPBE": 10.4, "ωB97M-V": 10.3}, "spread_in_decades": 0.3}, {"celsius": 400, "log10_per_second": {"r²SCAN+rVV10": 10.8, "HSE06-D3(BJ)": 10.6, "rev-vdW-DF2": 10.9, "RPBE": 10.7, "ωB97M-V": 10.7}, "spread_in_decades": 0.3}]}, {"of": "Backwards from the path's end over the saddle.", "rates": [{"celsius": 100, "log10_per_second": {"r²SCAN+rVV10": 7.9, "HSE06-D3(BJ)": 7.3, "rev-vdW-DF2": 7.4, "RPBE": 6.0, "ωB97M-V": 8.2}, "spread_in_decades": 0.9}, {"celsius": 200, "log10_per_second": {"r²SCAN+rVV10": 8.8, "HSE06-D3(BJ)": 8.3, "rev-vdW-DF2": 8.4, "RPBE": 7.4, "ωB97M-V": 9.0}, "spread_in_decades": 0.7}, {"celsius": 300, "log10_per_second": {"r²SCAN+rVV10": 9.4, "HSE06-D3(BJ)": 9.0, "rev-vdW-DF2": 9.1, "RPBE": 8.2, "ωB97M-V": 9.6}, "spread_in_decades": 0.6}, {"celsius": 400, "log10_per_second": {"r²SCAN+rVV10": 9.9, "HSE06-D3(BJ)": 9.5, "rev-vdW-DF2": 9.6, "RPBE": 8.8, "ωB97M-V": 10.0}, "spread_in_decades": 0.5}]}]}, "states": {"about": "All of these are r²SCAN+rVV10's, unless a key names another method. An atom's number is its place in the cell, and a bonded neighbour is any atom within about 1.3 times the sum of the covalent radii, which at a saddle can be a mere contact. Energies count from the surface before the step, with any arriving gas far away. An imaginary wavenumber is from DFT's curvature along a direction that the optimiser's model gave, so its size is a lower limit. A slab's gap and edges are those of the whole thin slab at its k-points, surface states and underside included, so they aren't the material's own. Where a molecule has no bound empty level, its LUMO is a state of its box. The dipole is the whole cell's, and is positive where its positive end is on top.", "in_order": [{"state": "the surface before the step", "is": "a minimum", "lengths_Å": {"O107–Hf97": 1.97}, "bonded_neighbours_Å": {"Hf97": "O107 1.97, O73 1.99, O94 2.11, O76 2.24, O100 2.26, O103 2.26", "O107": "Hf83 1.97, Hf97 1.97"}, "bader_charges_e": {"Hf97": 2.69, "O107": -1.25}, "gap_eV": {"r²SCAN+rVV10": 4.56, "HSE06-D3(BJ)": 5.67}, "band_edges_from_the_vacuum_eV": {"r²SCAN+rVV10": {"highest_filled": -6.86, "lowest_empty": -2.3}, "HSE06-D3(BJ)": {"highest_filled": -7.54, "lowest_empty": -1.87}}, "dipole_e_Å": 0.0}, {"state": "the arriving gas", "is": "a molecule of WF₆", "lengths_Å": {"W109–F110": 1.84}, "bonded_neighbours_Å": {"W109": "F115 1.84, F114 1.84, F113 1.84, F110 1.84, F111 1.84, F112 1.84", "F110": "W109 1.84"}, "bader_charges_e": {"W109": 3.51, "F110": -0.58}, "homo_lumo_gap_eV": {"r²SCAN+rVV10": 5.94, "HSE06-D3(BJ)": 7.39}}, {"state": "the path's start", "is": "a minimum", "energy_eV": -2.7, "lengths_Å": {"W109–O107": 1.83, "F110–Hf97": 2.16, "W109–F110": 2.09, "O107–Hf97": 2.3}, "bonded_neighbours_Å": {"Hf97": "O94 2.01, O73 2.08, O76 2.11, O103 2.19, O100 2.26, O107 2.30, F110 2.16", "O107": "W109 1.83, Hf83 2.14, Hf97 2.30", "W109": "O107 1.83, F115 1.85, F114 1.85, F111 1.86, F113 1.87, F110 2.09, F112 2.14", "F110": "W109 2.09, Hf97 2.16"}, "bader_charges_e": {"Hf97": 2.76, "O107": -1.16, "W109": 3.4, "F110": -0.72, "sum over the atoms from the gas": -0.43}, "gap_eV": {"r²SCAN+rVV10": 2.98, "HSE06-D3(BJ)": 4.02}, "dipole_e_Å": -0.58, "other_bonds_since_the_reactants": "Hf89–F112 formed"}, {"state": "the saddle", "is": "a saddle", "energy_eV": -2.43, "lengths_Å": {"W109–O107": 1.77, "F110–Hf97": 1.99, "W109–F110": 2.66, "O107–Hf97": 2.61}, "angles_deg": {"F110–W109–O107": 63, "Hf97–O107–W109": 121, "W109–F110–Hf97": 110, "O107–Hf97–F110": 62}, "imaginary_wavenumber_per_cm": 76, "bonded_neighbours_Å": {"Hf97": "F110 1.99, O94 2.03, O73 2.11, O76 2.12, O103 2.18, O100 2.26, O107 2.61", "O107": "W109 1.77, Hf83 2.16, Hf97 2.61", "W109": "O107 1.77, F115 1.84, F113 1.84, F114 1.85, F111 1.92, F112 2.03", "F110": "Hf97 1.99"}, "bader_charges_e": {"Hf97": 2.76, "O107": -1.08, "W109": 3.38, "F110": -0.74, "sum over the atoms from the gas": -0.5}, "gap_eV": {"r²SCAN+rVV10": 2.7, "HSE06-D3(BJ)": 3.74}, "dipole_e_Å": -0.48, "other_bonds_since_the_reactants": "Hf89–F112 and Hf92–F111 formed"}, {"state": "the path's end", "is": "a minimum", "energy_eV": -2.76, "lengths_Å": {"W109–O107": 1.77, "F110–Hf97": 1.91, "W109–F110": 3.4, "O107–Hf97": 3.03}, "bonded_neighbours_Å": {"Hf97": "F110 1.91, O94 2.06, O76 2.08, O73 2.09, O103 2.16, O100 2.29", "O107": "W109 1.77, Hf83 2.29", "W109": "O107 1.77, F115 1.81, F113 1.83, F114 1.88, F111 1.95, F112 1.97", "F110": "Hf97 1.91"}, "bader_charges_e": {"Hf97": 2.74, "O107": -1.03, "W109": 3.37, "F110": -0.71, "sum over the atoms from the gas": -0.52}, "gap_eV": {"r²SCAN+rVV10": 2.13, "HSE06-D3(BJ)": 3.19}, "dipole_e_Å": -0.48, "other_bonds_since_the_reactants": "Hf89–F112 and Hf92–F111 formed"}]}, "structures": {"about": "Positions in Å of the reacting groups and the atoms that hold them, with the vacuum along +z. The slab is periodic in its plane, so two bonded atoms may be printed a cell apart. The minima and saddles are r²SCAN+rVV10's.", "the path's start": "O73 0.38 9.87 12.37; O76 -2.35 10.91 12.64; Hf83 2.19 9.01 13.15; Hf89 2.62 12.97 13.45; Hf92 5.14 10.57 13.62; O94 0.60 12.41 13.39; Hf97 -0.64 10.89 13.86; O100 -1.71 8.95 14.24; O103 -1.72 12.76 14.28; O107 1.25 9.98 14.81; W109 1.59 10.54 16.52; F110 -0.23 11.38 15.93; F111 3.42 10.78 16.72; F112 2.16 12.28 15.41; F113 2.26 8.82 16.81; F114 1.45 11.91 17.75; F115 0.31 9.76 17.59", "the saddle": "O73 0.40 9.87 12.41; O76 -2.38 10.92 12.65; Hf83 2.20 8.99 13.13; Hf89 2.63 12.99 13.42; Hf92 5.12 10.57 13.67; O94 0.62 12.40 13.45; Hf97 -0.67 10.91 13.90; O100 -1.72 8.93 14.22; O103 -1.73 12.78 14.26; O107 1.52 9.93 14.94; W109 2.15 10.55 16.47; F110 -0.36 11.18 15.85; F111 3.98 10.85 16.00; F112 2.18 12.31 15.46; F113 3.03 9.06 17.09; F114 2.17 11.84 17.80; F115 0.84 9.79 17.52", "the path's end": "O73 0.42 9.91 12.46; O76 -2.41 10.94 12.64; Hf83 2.21 9.01 13.19; Hf89 2.65 13.02 13.40; Hf92 5.15 10.57 13.69; O94 0.67 12.42 13.66; Hf97 -0.73 10.92 13.88; O100 -1.75 8.89 14.12; O103 -1.74 12.79 14.26; O107 1.87 10.09 15.18; W109 2.60 10.87 16.59; F110 -0.70 10.70 15.77; F111 4.39 10.76 15.82; F112 2.48 12.56 15.60; F113 2.97 9.34 17.52; F114 3.53 11.95 17.82; F115 1.09 11.23 17.54"}, "run_times": ["search for the step's paths with the learned potential PET-MAD and D3(BJ) (115 atoms): 6,866 s on 16 vCPUs (AMD EPYC).", "first guesses at the step's saddles with the learned potential PET-MAD and D3(BJ) (115 atoms): 481 s on 16 vCPUs (AMD EPYC).", "searches for saddles and their ends with a learned potential, and not DFT, 3 runs (115 atoms): 41 to 618 s each on one shared H100.", "turning groups about their bonds, with no energies: 2 s on 4 vCPUs (AMD EPYC).", "relaxations with a learned potential, and not DFT, 2 runs (115 atoms): 37 to 42 s each on one shared H100.", "checks of the proposed structures with the learned potential PET-MAD and D3(BJ), 2 runs (115 atoms): 24 to 713 s each on 8 vCPUs (Intel Xeon).", "r²SCAN+rVV10 relaxation in our DFT code, with the learned potential PET-MAD choosing the steps, 9 runs (108 to 115 atoms): 62 to 320 s each on 16 vCPUs (AMD EPYC, Intel Xeon).", "r²SCAN+rVV10 single point in our DFT code, with a search for lower electronic states, 12 runs (108 to 115 atoms): 114 to 324 s each on 16 vCPUs (AMD EPYC, Intel Xeon).", "r²SCAN+rVV10 relaxation of a molecule in our DFT code, with the learned potential PET-MAD choosing the steps (7 atoms): 19 s on 8 vCPUs (AMD EPYC).", "r²SCAN+rVV10 single point of a molecule in our DFT code, with a search for lower electronic states (7 atoms): 31 s on 8 vCPUs (AMD EPYC).", "r²SCAN+rVV10 search for saddles and their ends in our DFT code, with the learned potential PET-MAD choosing the steps (115 atoms): 1,653 s on 16 vCPUs (AMD EPYC).", "search for the lowest product with the learned potential PET-MAD and D3(BJ) (115 atoms): 788 s on 16 vCPUs (AMD EPYC).", "rev-vdW-DF2 single point in our DFT code, with a search for lower electronic states, 2 runs (108 to 115 atoms): 64 to 68 s each on 16 vCPUs (AMD EPYC).", "RPBE single point in our DFT code, with a search for lower electronic states, 2 runs (108 to 115 atoms): 94 to 160 s each on 16 vCPUs (Intel Xeon).", "HSE06-D3(BJ) single point in our DFT code, with a search for lower electronic states (115 atoms): 913 s on 16 vCPUs (AMD EPYC).", "ωB97M-V single point in our DFT code, with a search for lower electronic states (115 atoms): 51 s on one H100.", "rev-vdW-DF2 single point of a molecule in our DFT code, with a search for lower electronic states (7 atoms): 14 s on 8 vCPUs (AMD EPYC).", "RPBE single point of a molecule in our DFT code, with a search for lower electronic states (7 atoms): 11 s on 8 vCPUs (AMD EPYC).", "HSE06-D3(BJ) single point of a molecule in our DFT code, with a search for lower electronic states (7 atoms): 12 s on one H200.", "ωB97M-V single point of a molecule in our DFT code, with a search for lower electronic states (7 atoms): 14 s on one H200.", "HSE06-D3(BJ) single point in our DFT code, with a search for lower electronic states (108 atoms): 20 s on one H100.", "ωB97M-V single point in our DFT code, with a search for lower electronic states (108 atoms): 49 s on one H200.", "rev-vdW-DF2 single points on 3 structures in our DFT code, with a search for lower electronic states (115 atoms): 150 s on 16 vCPUs (AMD EPYC).", "RPBE single points on 3 structures in our DFT code, with a search for lower electronic states (115 atoms): 181 s on 16 vCPUs (Intel Xeon 6975P-C).", "HSE06-D3(BJ) single points on 3 structures in our DFT code, with a search for lower electronic states (115 atoms): 1,650 s on 16 vCPUs (AMD EPYC).", "ωB97M-V single points on 3 structures in our DFT code, with a search for lower electronic states (115 atoms): 8,273 s on 16 vCPUs (Intel Xeon).", "r²SCAN+rVV10 force constants by finite differences in our DFT code, 4 runs (108 to 115 atoms): 485 to 3,384 s each on 16 vCPUs (AMD EPYC, Intel Xeon).", "r²SCAN+rVV10 force constants by finite differences in our DFT code (7 atoms): 131 s on 8 vCPUs (AMD EPYC)."]}